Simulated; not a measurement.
{"title": "On β-ZrF₄(100) with one added ZrF₄ unit, Ga(NMe₂)₃ hands one NMe₂ to one Zr atom, and leaves with one of the surface's halogen atoms", "sort": "barrier of a ligand exchange", "process": "A model of a step in thermal atomic layer etching. Materials and reagents are varied systematically, so this pair needn't be a known or workable etch.", "equation": "F* + Ga(NMe₂)₃ → NMe₂* + GaF(NMe₂)₂", "notation": "A star marks what is bound to the surface. Each gas is the one written molecule, though some would condense or form dimers, as those of Al and Ga do strongly. NMe₂ is dimethylamide.", "surface": "β-ZrF₄(100) with one added ZrF₄ unit. The reacting atom is the added Zr. It starts with 6 F as neighbours, of which 2 F are terminal. Only paths that hand the ligand to that atom were searched. A deeper search found a form 0.06 eV lower in r²SCAN+rVV10, from which no path was sought.", "series": [{"series": "On fluorides and fluorinated surfaces, Ga(NMe₂)₃ hands one NMe₂ to a metal atom, and leaves with one of the surface's halogen atoms", "what_changes": "the surface", "here": "β-ZrF₄(100) with one added ZrF₄ unit"}, {"series": "On surfaces of ZrF₄, Ga(NMe₂)₃ hands one NMe₂ to a metal atom, and leaves with one of the surface's halogen atoms", "what_changes": "the face or the site", "here": "β-ZrF₄(100) with one added ZrF₄ unit"}, {"series": "On β-ZrF₄(100) with one added ZrF₄ unit, a reagent hands one NMe₂ to one Zr atom, and leaves with one of the surface's halogen atoms", "what_changes": "the reagent", "here": "Ga(NMe₂)₃"}, {"series": "On β-ZrF₄(100) with one added ZrF₄ unit, M(NMe₂)₃ hands one NMe₂ to one Zr atom, and leaves with one of the surface's halogen atoms", "what_changes": "the central atom M", "here": "Ga"}, {"series": "On β-ZrF₄(100) with one added ZrF₄ unit, GaL₃ hands one L to one Zr atom, and leaves with one of the surface's halogen atoms", "what_changes": "the ligand L", "here": "NMe₂"}], "method": {"slab": "The slab was cut from the crystal, at r²SCAN+rVV10's lattice, as a stoichiometric and nonpolar one whose ending the learned potential PET-MAD chose. Both its sides were relaxed in r²SCAN+rVV10 before its lowest atoms were held. One formula unit was then put on top, in the lowest place that the potential found, as a model of a rough surface. A search with that potential then led to a lower form of its top, which DFT confirmed and relaxed. For this record DFT relaxed all but the 54 held atoms of the slab's 165 (Zr₃₃F₁₃₂), in a periodic cell of 12.59 by 12.59 Å at 75° (1.54 nm²) that is 32.5 Å high.", "dft": "Plane-wave PAW DFT, with a cutoff of 570 eV (around which the plane waves fade out), the Γ point alone, Gaussian smearing of 0.02 eV and a dipole correction. Each gas is one molecule in a box, at the same cutoff. Structures were converged on r²SCAN+rVV10's own forces, to 0.03 eV/Å unless a doubt says otherwise, by our optimiser, in which a learned potential only chooses the next point. Each energy is then a single point with a search for lower electronic states, magnetic ones included. The values in HSE06-D3(BJ), rev-vdW-DF2 and RPBE are such single points on r²SCAN+rVV10's structures, and not those methods' own minima or saddles. RPBE has no dispersion term, so can put a state that dispersion binds, as it does a large adsorbed molecule, far too high.", "search": "Paths were searched with the potential PET-MAD (PET-MAD-S 1.6, learned from r²SCAN without spin), with D3(BJ) added. From 42 choices of reacting atoms it relaxed 408 poses with the bonds half made, tried to climb from 84 of them to saddles, and drove the bonds from 30 other starts, and found 34 paths, repeats included. The choices were of these sorts: Ga goes to a terminal F of the same Zr atom; Ga goes to a terminal F that isn't bonded to that Zr atom; Ga goes to a bridging F of the same Zr atom; Ga goes to a bridging F that isn't bonded to that Zr atom. 3 of the lowest paths were then tried in the DFT run that was kept. The record gives one that runs downhill from the gas if there is one, and otherwise the lowest, preferring those without side reactions. Each saddle has a negative curvature in DFT, and was followed down on both sides. A lower path, or another reaction altogether, may exist. Any barrier between the gas and the path's start wasn't searched for in DFT. Where a path's products lie above its saddle, it was ranked mostly by their energy in the potential. The potential also searched for deeper bound states, from about 30 starts in which the ligand had already passed. In r²SCAN+rVV10, none had a rise to the products over 0.1 eV above the path's largest.", "zero_point_terms": "They are harmonic, from the vibrations of 20 atoms at and around the reacting bonds, with all the others held. None is given for a value whose free molecule isn't wholly among those atoms.", "warnings": "The optimiser's points go through the program's interface for dynamics, which can warn of a trajectory's energy whenever the search jumps to an unrelated structure. A real change of electronic state at a given structure shows against its single point, and is then listed as a doubt."}, "known_errors": ["This sort missed our check against the temperatures at which chlorosilanes begin to exchange Cl for F on fluoride powders, which tests only an order. Over 14 cases, the path's highest point over the free reagent in r²SCAN+rVV10 put 16 of 22 like pairs (73%) in the measured order, where the mark was 75% and chance gives 50%. No other reagent or sort of surface was tested. Si(CH₃)₄, which doesn't react, lay above SiCl₄ on 5 of the 5 fluorides that have both values, where the mark was 5 of 6. No single step's measured barrier was found.", "A search with twice the effort and another seed led DFT to a highest saddle or a product over 0.1 eV lower in 8 of 28 repeated cases (by up to 1.19 eV), and to another sort of outcome in 3. On bare oxides alone, it found a lower one in 4 of 7. A finer k-mesh changed 14 cases' energies by 0.003 eV on average (0.4% of their mean size), and by at most 0.01.", "Molecules and crystals passed our check of the changes between like cases, against measured or tabulated enthalpies, which include the vibrations that these energies lack. r²SCAN+rVV10's mean errors, with their shares of the enthalpies' mean size, were 0.17 eV (5%) for 19 sublimations of halides, 0.10 eV (9%) for 13 gaseous dimers and adducts, 0.31 eV (33%) for 9 gas reactions that each exchange two to four F for Cl (half of it from InF₃ alone) and 0.33 eV (35%) for 4 reactions that form gaseous acetylacetonates. In the first two groups its values mostly lie above the enthalpies. On r²SCAN+rVV10's structures the four shares were 4, 8, 50 and 52% in HSE06-D3(BJ); 11, 10, 39 and 46% in rev-vdW-DF2; 43, 42, 41 and 53% in RPBE; 4, 5, 35 and 24% in ωB97M-V.", "Energies are electronic ones, extrapolated to no smearing, with no zero-point, thermal or entropy terms and no spin–orbit coupling. They hold for this slab and coverage, and the slab's size wasn't varied for this case."], "doubts": ["Some of these results are doubtful; see the notes after them."], "reacting_bonds": {"site_and_mechanism": "Ga goes to a bridging F of the same Zr atom", "bonds_to_form": ["N167–Zr161", "Ga166–F165"], "bonds_to_break": ["Ga166–N167"], "bonds_free_to_break_or_stay": ["F165–Zr161"]}, "outcome": "One saddle was found on the path. The step's largest rise is from the path's start to the products apart.", "values": [{"quantity": "barrier", "definition": "The energy of the saddle less that of the path's start.", "eV": {"HSE06-D3(BJ)": 0.91, "rev-vdW-DF2": 0.82, "RPBE": 0.73}, "zero_point_term_to_add_eV": {"r²SCAN+rVV10": -0.06}}, {"quantity": "saddle's energy from the gas", "definition": "The energy of the saddle less that of the reactants apart. It's negative where the saddle lies below the gas's level.", "eV": {"r²SCAN+rVV10": -1.33, "HSE06-D3(BJ)": -1.02, "rev-vdW-DF2": -0.85, "RPBE": 0.99}, "agreement": "The slab's 3 methods with dispersion agree on the sign, and span 0.48 eV, or 36% of r²SCAN+rVV10's value. RPBE, without dispersion, has the opposite sign to r²SCAN+rVV10."}, {"quantity": "reverse barrier", "definition": "The energy of the saddle less that of the path's end.", "eV": {"r²SCAN+rVV10": 0.18, "HSE06-D3(BJ)": 0.25, "rev-vdW-DF2": 0.22, "RPBE": 0.32}, "agreement": "The slab's 3 methods with dispersion span 0.07 eV, or 39% of r²SCAN+rVV10's value.", "zero_point_term_to_add_eV": {"r²SCAN+rVV10": 0.0}}, {"quantity": "largest rise", "definition": "Each method's own largest rise from one state to a later one, between the reactants and the products, among the states that it calculated. In r²SCAN+rVV10 it's from the path's start to the products apart.", "eV": {"HSE06-D3(BJ)": 1.94, "rev-vdW-DF2": 1.71, "RPBE": 0.99}}, {"quantity": "adsorption energy", "definition": "The energy of the path's start less that of the reactants apart. It's negative where the gas binds. That state is a chemically bound adduct, with Ga166–F162 formed. Only places near the reacting sites were searched.", "eV": {"HSE06-D3(BJ)": -1.93, "rev-vdW-DF2": -1.67, "RPBE": 0.27}}, {"quantity": "reaction energy", "definition": "The energy of the products apart less that of the reactants apart. It's negative where the step releases energy. The surface after was relaxed from this path's end, and may not be in its lowest form.", "eV": {"r²SCAN+rVV10": 0.01, "HSE06-D3(BJ)": 0.01, "rev-vdW-DF2": 0.04, "RPBE": 0.16}, "agreement": "The slab's 3 methods with dispersion agree on the sign, and span 0.03 eV."}, {"quantity": "reaction energy before anything leaves", "definition": "The energy of the path's end less that of the reactants apart.", "eV": {"r²SCAN+rVV10": -1.51, "HSE06-D3(BJ)": -1.27, "rev-vdW-DF2": -1.07, "RPBE": 0.67}, "agreement": "The slab's 3 methods with dispersion agree on the sign, and span 0.44 eV, or 29% of r²SCAN+rVV10's value. RPBE, without dispersion, has the opposite sign to r²SCAN+rVV10."}, {"quantity": "desorption energy of what leaves", "definition": "The energy of the products apart less that of the path's end. It includes the surface's relaxation afterwards, and no barrier to it was searched for.", "eV": {"r²SCAN+rVV10": 1.52, "HSE06-D3(BJ)": 1.27, "rev-vdW-DF2": 1.11, "RPBE": -0.51}, "agreement": "The slab's 3 methods with dispersion agree on the sign, and span 0.41 eV, or 27% of r²SCAN+rVV10's value. RPBE, without dispersion, has the opposite sign to r²SCAN+rVV10."}, {"quantity": "reaction energy once the surface has settled", "definition": "The same equation's energy, with the surface after in the lowest form that a separate search found for the ligand on that atom. It was relaxed by DFT, at a cutoff of 570 eV throughout, and no path to it was calculated. This record's doubts don't cover that form. It counts from the lower form of the starting surface, and not from the path's own. In that form the metal atom has moved by 2.2 Å, and the value includes that. Any moves count from a rebuilt surface, 0.06 eV below the prepared one in r²SCAN+rVV10, in which the Zr atom has 6 F as neighbours. r²SCAN+rVV10 chose those forms, and in rev-vdW-DF2, RPBE and HSE06-D3(BJ) the path's own starting surface is lower.", "eV": {"r²SCAN+rVV10": -0.19, "rev-vdW-DF2": -0.37, "RPBE": -0.7, "HSE06-D3(BJ)": -0.41, "ωB97M-V": -0.06}, "agreement": "The slab's 4 methods with dispersion agree on the sign, and span 0.35 eV, or 184% of r²SCAN+rVV10's value. RPBE, without dispersion, has the same sign as r²SCAN+rVV10."}], "rate_constants": {"about": "log₁₀ of rates in s⁻¹ over one saddle at one site, by harmonic transition-state theory. Each takes its method's energies, and r²SCAN+rVV10's quantum vibrations of the atoms that the zero-point terms cover, with those under 50 cm⁻¹ raised to that. The spread is that of the methods with dispersion. It isn't the whole error, since tunnelling, other paths, anharmonic motion and the other atoms' entropy are left out. None is given where a barrier is too low for the theory, or from a molecule that the method binds by under 3kT. They haven't been checked against measurements, and aren't rates of growth or etching.", "tables": [{"of": "From the path's start over the saddle. The molecule can desorb instead, so this doesn't rank gases by how readily they react. The products lie above this saddle, so the whole step can be far slower.", "rates": [{"celsius": 150, "log10_per_second": {"r²SCAN+rVV10": 2.8, "HSE06-D3(BJ)": 2.9, "rev-vdW-DF2": 4.0, "RPBE": null}, "spread_in_decades": 1.2}, {"celsius": 250, "log10_per_second": {"r²SCAN+rVV10": 4.9, "HSE06-D3(BJ)": 4.9, "rev-vdW-DF2": 5.8, "RPBE": null}, "spread_in_decades": 0.9}, {"celsius": 350, "log10_per_second": {"r²SCAN+rVV10": 6.3, "HSE06-D3(BJ)": 6.3, "rev-vdW-DF2": 7.0, "RPBE": null}, "spread_in_decades": 0.7}]}, {"of": "Backwards from the path's end over the saddle. The molecule can desorb instead, so this doesn't rank gases by how readily they react.", "rates": [{"celsius": 150, "log10_per_second": {"r²SCAN+rVV10": 9.9, "HSE06-D3(BJ)": 9.2, "rev-vdW-DF2": 9.5, "RPBE": null}, "spread_in_decades": 0.7}, {"celsius": 250, "log10_per_second": {"r²SCAN+rVV10": 10.4, "HSE06-D3(BJ)": 9.8, "rev-vdW-DF2": 10.0, "RPBE": null}, "spread_in_decades": 0.6}, {"celsius": 350, "log10_per_second": {"r²SCAN+rVV10": 10.7, "HSE06-D3(BJ)": 10.2, "rev-vdW-DF2": 10.4, "RPBE": null}, "spread_in_decades": 0.5}]}]}, "notes": ["The first search's path had its top at -1.12 eV from the reactants apart in r²SCAN+rVV10, and a saddle at which none of the step's bonds was clearly changing. So the search was repeated from another seed. This record gives the second path. The first's reaction energy is +0.19 eV."], "states": {"about": "All of these are r²SCAN+rVV10's, unless a key names another method. An atom's number is its place in the cell, and a bonded neighbour is any atom within about 1.3 times the sum of the covalent radii, which at a saddle can be a mere contact. Energies count from the surface before the step, with any arriving gas far away. An imaginary wavenumber is from DFT's curvature along a direction that the optimiser's model gave, so its size is a lower limit. A slab's gap and edges are those of the whole thin slab at its k-points, surface states and underside included, so they aren't the material's own. Where a molecule has no bound empty level, its LUMO is a state of its box. The dipole is the whole cell's, and is positive where its positive end is on top.", "in_order": [{"state": "the surface before the step", "is": "a minimum", "lengths_Å": {"F165–Zr161": 2.09}, "bonded_neighbours_Å": {"Zr161": "F164 1.88, F162 1.89, F165 2.09, F146 2.10, F163 2.16, F141 2.16", "F165": "Zr161 2.09, Zr30 2.16"}, "bader_charges_e": {"Zr161": 2.86, "F165": -0.75}, "gap_eV": {"r²SCAN+rVV10": 5.22, "HSE06-D3(BJ)": 6.74}, "band_edges_from_the_vacuum_eV": {"r²SCAN+rVV10": {"highest_filled": -10.55, "lowest_empty": -5.33}, "HSE06-D3(BJ)": {"highest_filled": -11.74, "lowest_empty": -4.99}}, "dipole_e_Å": -0.05}, {"state": "the arriving gas", "is": "a molecule of GaC₆H₁₈N₃", "lengths_Å": {"Ga166–N167": 1.81}, "bonded_neighbours_Å": {"Ga166": "N167 1.81, N176 1.81, N185 1.81", "N167": "C169 1.44, C168 1.44, Ga166 1.81"}, "bader_charges_e": {"Ga166": 1.65, "N167": -1.27}, "homo_lumo_gap_eV": {"r²SCAN+rVV10": 4.29, "HSE06-D3(BJ)": 4.8}}, {"state": "the path's start", "is": "a minimum", "lengths_Å": {"N167–Zr161": 2.31, "Ga166–F165": 2.86, "Ga166–N167": 1.95, "F165–Zr161": 2.13}, "bonded_neighbours_Å": {"Zr161": "F164 1.90, F146 2.04, F141 2.10, F162 2.12, F165 2.13, F163 2.20, N167 2.31", "F165": "Zr161 2.13, Zr30 2.18", "Ga166": "N176 1.83, N185 1.94, N167 1.95, F162 1.91", "N167": "C169 1.47, C168 1.48, Ga166 1.95, Zr161 2.31"}, "bader_charges_e": {"Zr161": 2.82, "F165": -0.77, "Ga166": 1.77, "N167": -1.26, "sum over the atoms from the gas": 0.32}, "gap_eV": {"r²SCAN+rVV10": 1.11, "HSE06-D3(BJ)": 2.17}, "dipole_e_Å": 1.15, "other_bonds_since_the_reactants": "Zr30–N185 and F162–Ga166 formed"}, {"state": "the saddle", "is": "a saddle", "energy_eV": -1.33, "lengths_Å": {"N167–Zr161": 2.04, "Ga166–F165": 2.09, "Ga166–N167": 2.85, "F165–Zr161": 2.31}, "angles_deg": {"Ga166–N167–Zr161": 78, "F165–Zr161–N167": 80, "N167–Ga166–F165": 68, "Zr161–F165–Ga166": 92}, "imaginary_wavenumber_per_cm": 75, "bonded_neighbours_Å": {"Ga166": "N176 1.81, N185 1.93, F162 1.85, F165 2.09", "N167": "C169 1.46, C168 1.46, Zr161 2.04"}, "bader_charges_e": {"Zr161": 2.73, "F165": -0.78, "Ga166": 1.81, "N167": -1.26}, "gap_eV": {"r²SCAN+rVV10": 1.6, "HSE06-D3(BJ)": 2.59}, "dipole_e_Å": 1.27, "other_bonds_since_the_reactants": "Zr30–N185 and F162–Ga166 formed"}, {"state": "the path's end", "is": "a minimum", "energy_eV": -1.51, "lengths_Å": {"N167–Zr161": 2.01, "Ga166–F165": 2.0, "Ga166–N167": 3.65, "F165–Zr161": 2.37}, "bonded_neighbours_Å": {"F165": "Ga166 2.00, Zr30 2.27, Zr161 2.37", "Ga166": "N176 1.79, N185 1.90, F162 1.85, F165 2.00", "N167": "C169 1.46, C168 1.46, Zr161 2.01"}, "bader_charges_e": {"Zr161": 2.7, "F165": -0.79, "Ga166": 1.81, "N167": -1.22}, "gap_eV": {"r²SCAN+rVV10": 1.72, "HSE06-D3(BJ)": 2.71}, "dipole_e_Å": 1.27, "other_bonds_since_the_reactants": "Zr30–N185 and F162–Ga166 formed"}, {"state": "the surface after the step", "is": "a minimum", "lengths_Å": {"N167–Zr161": 1.99}, "bonded_neighbours_Å": {"N167": "C168 1.45, C169 1.46, Zr161 1.99"}, "bader_charges_e": {"Zr161": 2.69, "N167": -1.24}, "gap_eV": {"r²SCAN+rVV10": 1.71, "HSE06-D3(BJ)": 2.67}, "band_edges_from_the_vacuum_eV": {"r²SCAN+rVV10": {"highest_filled": -6.36, "lowest_empty": -4.65}, "HSE06-D3(BJ)": {"highest_filled": -6.99, "lowest_empty": -4.32}}, "dipole_e_Å": 0.53, "other_bonds_since_the_reactants": "Zr30–F162 formed"}, {"state": "the leaving gas", "is": "a molecule of GaC₄H₁₂N₂F", "lengths_Å": {"Ga166–F165": 1.76}, "bonded_neighbours_Å": {"F165": "Ga166 1.76", "Ga166": "F165 1.76, N176 1.79, N185 1.79"}, "bader_charges_e": {"F165": -0.75, "Ga166": 1.75}, "homo_lumo_gap_eV": {"r²SCAN+rVV10": 4.14, "HSE06-D3(BJ)": 4.94}}]}, "structures": {"about": "Positions in Å of the reacting groups and the atoms that hold them, with the vacuum along +z. The minima and saddles are r²SCAN+rVV10's. The slab is periodic in its plane, so two bonded atoms may be printed a cell apart.", "the path's start": "Zr30 7.29 5.73 18.10; F141 8.06 9.84 18.68; F146 11.02 7.93 18.74; Zr161 9.58 8.92 19.79; F162 7.79 8.68 20.91; F163 10.71 10.51 18.76; F164 10.09 10.08 21.20; F165 8.64 7.25 18.87; Ga166 8.05 6.95 21.65; N167 9.96 7.28 21.37; C168 10.55 7.78 22.63; C169 10.75 6.13 20.90; H170 9.93 8.55 23.07; H171 11.54 8.20 22.44; H172 10.66 6.96 23.34; H173 10.75 5.32 21.63; H174 11.79 6.42 20.72; H175 10.33 5.77 19.97; N176 7.36 6.94 23.35; C177 8.04 6.30 24.45; C178 6.53 8.05 23.77; H179 8.66 5.47 24.10; H180 7.32 5.89 25.16; H181 8.69 6.99 25.01; H182 6.03 8.51 22.92; H183 7.11 8.84 24.28; H184 5.76 7.71 24.47; N185 7.16 5.69 20.47; C186 7.60 4.39 21.05; C187 5.70 5.82 20.75; H188 7.01 3.57 20.64; H189 7.46 4.40 22.14; H190 8.65 4.20 20.82; H191 5.16 5.00 20.28; H192 5.33 6.77 20.36; H193 5.52 5.80 21.83", "the saddle": "Zr30 7.28 5.68 18.09; F141 8.08 9.64 18.61; F146 10.69 7.96 18.37; Zr161 9.67 8.95 19.91; F162 7.85 8.59 21.11; F163 10.84 10.53 18.80; F164 9.83 10.38 21.15; F165 8.57 7.00 19.36; Ga166 7.92 6.75 21.33; N167 10.61 7.66 21.18; C168 11.08 8.02 22.51; C169 11.12 6.34 20.82; H170 10.64 8.96 22.84; H171 12.17 8.13 22.51; H172 10.83 7.23 23.23; H173 10.81 5.58 21.55; H174 12.22 6.34 20.80; H175 10.77 6.05 19.84; N176 8.18 6.33 23.07; C177 8.55 5.02 23.55; C178 8.20 7.36 24.09; H179 8.53 4.28 22.76; H180 7.87 4.69 24.34; H181 9.57 5.02 23.97; H182 8.03 8.35 23.66; H183 9.16 7.39 24.62; H184 7.42 7.17 24.83; N185 6.53 5.80 20.37; C186 6.26 4.49 21.00; C187 5.35 6.67 20.67; H188 5.37 4.04 20.54; H189 6.07 4.62 22.07; H190 7.09 3.81 20.86; H191 4.47 6.28 20.15; H192 5.52 7.70 20.36; H193 5.14 6.65 21.74", "the path's end": "Zr30 7.27 5.66 18.03; F141 8.08 9.54 18.64; F146 10.72 7.88 18.40; Zr161 9.74 8.90 19.97; F162 8.12 8.21 21.38; F163 10.84 10.50 18.80; F164 9.50 10.48 21.00; F165 8.60 6.91 19.39; Ga166 7.93 6.38 21.20; N167 11.14 8.14 21.20; C168 11.67 8.82 22.37; C169 11.77 6.83 21.03; H170 11.17 9.77 22.52; H171 12.74 9.01 22.23; H172 11.55 8.20 23.27; H173 11.59 6.20 21.91; H174 12.85 6.94 20.90; H175 11.37 6.31 20.17; N176 8.97 5.48 22.34; C177 9.21 4.06 22.21; C178 9.44 6.05 23.59; H179 8.87 3.69 21.24; H180 8.70 3.48 23.00; H181 10.29 3.85 22.27; H182 9.30 7.13 23.59; H183 10.51 5.86 23.72; H184 8.91 5.63 24.45; N185 6.37 5.79 20.31; C186 5.88 4.50 20.86; C187 5.32 6.82 20.59; H188 4.98 4.19 20.33; H189 5.62 4.62 21.92; H190 6.62 3.72 20.77; H191 4.46 6.67 19.93; H192 5.71 7.82 20.45; H193 4.97 6.72 21.62"}, "notes_on_the_results": {"doubts": ["The highest saddle lies 1.4 eV above the top of the potential's best path. Either the potential is that far off here, or DFT has lost a lower route.", "This path leaves the surface 0.26 eV above its lowest form, so its reaction energy, and any rise to its products, overstate what the exchange has to cost from this start once the metal atom can move."]}, "run_times": ["search for a molecule's low forms with the learned potential OrbMol-v2, 2 runs (20 to 28 atoms): 96 to 105 s each on 8 vCPUs (AMD EPYC, Intel Xeon).", "search for the step's paths with the learned potential PET-MAD and D3(BJ), 2 runs (193 atoms): 13,498 to 27,401 s each on 16 vCPUs (AMD EPYC, Intel Xeon).", "r²SCAN+rVV10 relaxation, with the learned potential PET-MAD choosing the steps, 18 runs (165 to 193 atoms): 107 to 890 s each on 16 vCPUs (AMD EPYC, AMD EPYC 9755, Intel Xeon, Intel Xeon Platinum 8175M).", "r²SCAN+rVV10 single point, with a search for lower electronic states, 24 runs (165 to 193 atoms): 191 to 1,243 s each on 16 vCPUs (AMD EPYC, AMD EPYC 9755, Intel Xeon, Intel Xeon 6975P-C, Intel Xeon Platinum 8175M, Intel Xeon Platinum 8488C).", "r²SCAN+rVV10 relaxation of a molecule in the DFT code, with the learned potential PET-MAD choosing the steps (28 atoms): 31 s on 16 vCPUs (AMD EPYC).", "r²SCAN+rVV10 single point of a molecule in the DFT code, with a search for lower electronic states, 3 runs (20 to 28 atoms): 36 to 55 s each on 16 vCPUs (AMD EPYC, Intel Xeon).", "r²SCAN+rVV10 search for saddles and their ends in the DFT code, with the learned potential PET-MAD choosing the steps, 2 runs (193 atoms): 3,037 to 6,204 s each on 16 vCPUs (AMD EPYC, Intel Xeon 6975P-C).", "r²SCAN+rVV10 relaxation of a molecule in the DFT code, with the learned potential PET-MAD choosing the steps, 3 runs (20 atoms): 36 to 279 s each on 8 vCPUs (AMD EPYC, AMD EPYC 9755).", "r²SCAN+rVV10 single point of a molecule in the DFT code, with a search for lower electronic states, 3 runs (20 atoms): 37 to 76 s each on 8 vCPUs (AMD EPYC, AMD EPYC 9755).", "rev-vdW-DF2 single point of a molecule in the DFT code, with a search for lower electronic states, 3 runs (20 to 28 atoms): 24 to 44 s each on 16 vCPUs (AMD EPYC, Intel Xeon).", "RPBE single point of a molecule in the DFT code, with a search for lower electronic states, 3 runs (20 to 28 atoms): 15 to 16 s each on 16 vCPUs (AMD EPYC).", "HSE06-D3(BJ) single point of a molecule in the DFT code, with a search for lower electronic states, 3 runs (20 to 28 atoms): 10 to 15 s each on one H200.", "rev-vdW-DF2 single point of a molecule in the DFT code, with a search for lower electronic states, 2 runs (20 atoms): 40 to 57 s each on 8 vCPUs (AMD EPYC 9755).", "RPBE single point of a molecule in the DFT code, with a search for lower electronic states, 2 runs (20 atoms): 20 to 31 s each on 8 vCPUs (AMD EPYC 9755).", "HSE06-D3(BJ) single point of a molecule in the DFT code, with a search for lower electronic states, 2 runs (20 atoms): 11 to 15 s each on one H100.", "rev-vdW-DF2 single point, with a search for lower electronic states, 3 runs (165 to 173 atoms): 91 to 211 s each on 16 vCPUs (AMD EPYC, AMD EPYC 9755).", "RPBE single point, with a search for lower electronic states, 3 runs (165 to 173 atoms): 73 to 150 s each on 16 vCPUs (AMD EPYC 9755, Intel Xeon).", "HSE06-D3(BJ) single point, with a search for lower electronic states (165 atoms): 20 s on one H200.", "rev-vdW-DF2 single points on 4 structures in the DFT code, with a search for lower electronic states, 2 runs (193 atoms): 659 to 1,064 s each on 16 vCPUs (AMD EPYC 9755, Intel Xeon 6975P-C).", "RPBE single points on 4 structures in the DFT code, with a search for lower electronic states, 2 runs (193 atoms): 736 to 1,128 s each on 16 vCPUs (AMD EPYC 9755, Intel Xeon Platinum 8175M).", "HSE06-D3(BJ) single points on 4 structures in the DFT code, with a search for lower electronic states, 2 runs (193 atoms): 112 to 113 s each on one H100.", "r²SCAN+rVV10 force constants by finite differences in the DFT code, 11 runs (28 to 193 atoms): 615 to 3,606 s each on 16 vCPUs (AMD EPYC, AMD EPYC 9755, Intel Xeon, Intel Xeon 6975P-C).", "r²SCAN+rVV10 force constants by finite differences in the DFT code, 2 runs (20 atoms): 257 to 281 s each on 8 vCPUs (AMD EPYC 9755).", "search for bound states with the learned potential PET-MAD and D3(BJ) (193 atoms): 505 s on 16 vCPUs (Intel Xeon).", "search for low forms with the learned potential PET-MAD and D3(BJ), 3 runs (160 to 173 atoms): 2,609 to 4,687 s each on 16 vCPUs (AMD EPYC, Intel Xeon).", "search for low forms with the learned potential PET-MAD and D3(BJ) (165 atoms): 3,458 s on 32 vCPUs (AMD EPYC).", "HSE06-D3(BJ) single point, with a search for lower electronic states, 2 runs (165 to 173 atoms): 23 to 25 s each on one H100.", "ωB97M-V single point, with a search for lower electronic states, 2 runs (165 to 173 atoms): 79 to 83 s each on one H100.", "r²SCAN+rVV10 relaxation of a molecule in the DFT code, with the learned potential OrbMol-v2 choosing the steps, 2 runs (20 to 28 atoms): 26 to 39 s each on 16 vCPUs (AMD EPYC).", "ωB97M-V single point of a molecule in the DFT code, with a search for lower electronic states, 2 runs (20 to 28 atoms): 17 to 29 s each on one H200."]}